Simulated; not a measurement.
{"formula": "RbKFe2Se4", "space_group": "C2", "property": "refractive index and optical absorption", "method": {"name": "r²SCAN+rVV10 by independent particles, moved to HSE06's gap, without excitons, local fields, phonons or spin–orbit coupling", "program": "dft", "known_error": "We have no test on magnets, and in our tests on 54 other crystals with direct gaps over 1.2 eV, it missed the refractive index measured below the gap by 3% on average."}, "notes": ["In a magnet one shift for all transitions is crude, and those within an ion's own shell, which colour many such crystals, are missing.", "HSE06 can open a false gap in a magnetic chalcogenide, pnictide or intermetallic compound of V, Cr, Fe, Co or Ni that is really a metal, or make a real gap far too wide: in one of our tests three times the measured one.", "The onsets share the error of HSE06's gap. In our tests on 44 magnetic insulators of 3d metals, HSE06 missed the measured gap, mostly an edge of absorption, by 0.7 eV on average, and was usually too wide.", "Coordinates of k are in the reciprocal axes of the conventional cell.", "The remaining notes are on the crystal's structure and ground state.", "Without a U, the gap in r²SCAN+rVV10 of a compound with moments on an open d shell can be several times too narrow.", "r²SCAN+rVV10 can choose the wrong magnetic order, or give one to a crystal that really has none."], "values": {"refractive_index_at_long_wavelengths": 2.41, "electronic_permittivity": 5.79, "refractive_index_at_589_nm": 2.82, "refractive_index_at_589_nm_by_polarisation": {"along b": 2.63, "at 41° from a": 2.75, "at 17° from c": 3.06}, "birefringence_at_long_wavelengths": 0.248, "birefringence_at_589_nm": 0.43, "abbe_number": null, "onset_of_direct_absorption_at_1_per_μm_eV": 2.25, "onset_above_band_gap_eV": 0.24, "onset_of_direct_absorption_at_10_per_μm_eV": 2.63, "direct_absorption_at_589_nm_per_μm": 0, "efficiency_of_an_ideal_solar_cell_0.5_μm_thick_by_direct_absorption_percent": 15.1}, "structure": {"cell": {"a": 7.307, "b": 11.813, "c": 5.662, "beta": 113.3}, "sites": [["Rb", "2a", 0, 0, 0], ["K", "2b", 0, 0.7214, 0.5], ["Fe", "2a", 0, 0.3612, 0], ["Fe", "2b", 0, 0.3552, 0.5], ["Se", "4c", 0.1968, 0.4717, 0.3551], ["Se", "4c", 0.2017, 0.2467, 0.8576]], "relaxed_in": "r²SCAN+rVV10", "starting_structure": "a calculated one from the Open Quantum Materials Database"}, "ground_state": {"method": "r²SCAN+rVV10", "program": "dft", "energy_above_hull_meV_per_atom": 2, "magnetic_order": "ferrimagnetic"}, "notes_on_the_results": {"notes": ["Every transition is moved up by 1.00 eV, which makes the least direct gap 2.24 eV, as in HSE06. The band gap in HSE06 is 2.00 eV, and without phonons nothing is absorbed between the two.", "The transition across r²SCAN+rVV10's least direct gap, at a point near k = (0.13, 0, −0.47), is weak: its Kane energy 2|p|²/m is 0.52 eV, as a mean over polarisations. That is summed over the 2 transitions within about 0.03 eV of the lowest. The first transition at that point whose mean Kane energy is 1 eV or more lies 0.62 eV higher.", "Some polarisation reaches 1 per μm at 2.24 eV, and at 2.50 eV all of them do, a spread of 0.27 eV. The first polarisation lies at 14° from a and the last perpendicular to the ab plane, 78° apart.", "Up to 9 eV, the mean ε₂, smoothed by 0.1 eV, has a peak of 9.3 at 2.9 eV.", "The mean index rises by 0.6596 from 656 to 486 nm, for an Abbe number of 2.8, which doesn't count, since the crystal absorbs at or near those wavelengths.", "Sunlight (AM1.5G) offers 14.5 mA/cm² above the band gap of 2.00 eV, of which a film 500 nm thick on a mirror, with no reflection at its front, absorbs 9.7 by direct transitions. With only the radiative loss of a perfect absorber with that gap, a film's efficiency would be 15.1%.", "The remaining notes are on the crystal's structure and ground state.", "Its opposed Fe moments are equal, as in an antiferromagnet, and it counts as ferrimagnetic only because no symmetry relates their sites."]}, "run_times": {"this_property": ["HSE06 single point with band energies (8 atoms, 36 k-points, bands at 6 k-points, spin-polarised): 25 s on 16 vCPUs (AMD EPYC).", "r²SCAN+rVV10 single point with independent-particle optics (8 atoms, 200 k-points, 100-point k-mesh for the optics, 108 bands, k·p interpolation between the k-points, spin-polarised): 66 s on 16 vCPUs (Intel Xeon).", "r²SCAN+rVV10 single point with independent-particle optics (8 atoms, 200 k-points, 1 k-point for the optics, 23 empty bands, spin-polarised): 58 s on 16 vCPUs (Intel Xeon).", "Together these used 40 vCPU-minutes."]}}